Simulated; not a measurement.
{"formula": "Ti3CoAl3Si2", "space_group": "P-62m", "property": "magnetocrystalline anisotropy and orbital moments", "method": {"name": "r²SCAN with spin–orbit coupling, in the projected form, by second variation, summed by tetrahedra, without the spins' canting", "program": "dft", "known_error": "On 20 ferromagnetic metals in our tests, given their measured structures and orders, it had the measured easy direction for 16 and the anisotropy constant within a factor of two for 10, but another order can reverse its sign. r²SCAN has no unique form for spins that can tilt. On 60 random magnets with small cells, in the DFT code but with smearing, older PAW data and coarser k-meshes, the spin–orbit part in its multicollinear form, which we trust less, differed from the projected form's by a median of 21%, and had the other sign for 6."}, "notes": ["The anisotropy is for 0 K, and includes the dipolar energy. We haven't tested the orbital moments against measurements.", "The remaining notes are on the crystal's structure and ground state.", "r²SCAN puts the magnetic metals Cr, Fe and Co too low in energy beside many of their compounds, so one that has been made can seem unstable, most of all where that element is among its competing phases.", "r²SCAN can give a metal moments that are too large, or that the real one lacks, and can choose the wrong order."], "structure": {"cell": {"a": 6.426, "c": 3.662}, "sites": [["Ti", "3f", 0.4032, 0, 0], ["Co", "1a", 0, 0, 0], ["Al", "3g", 0.7572, 0, 0.5], ["Si", "2d", "1/3", "2/3", 0.5]], "relaxed_in": "r²SCAN", "starting_structure": "a calculated one from the Alexandria database"}, "values": {"anisotropy_constant_MJ_per_m3": -0.18, "anisotropy_energy_meV_per_magnetic_atom": -0.038, "easy_plane_at_right_angles_to": "c", "direction_is_clear_of_the_k_point_error": true, "field_that_turns_it_out_of_the_plane_T": 2.1, "spin_magnetisation_T": 0.22, "orbital_moments_μB": {"spins along c": {"Ti": -0.003, "Co": 0.02}, "spins along a": {"Ti": -0.004, "Co": 0.032}}}, "ground_state": {"method": "r²SCAN", "program": "dft", "energy_above_hull_meV_per_atom": 79, "magnetic_order": "ferromagnetic"}, "notes_on_the_results": {"notes": ["Spin–orbit coupling is added to the collinear state by second variation. In r²SCAN the spin moments within atomic spheres are Ti 0.46, Co 0.62, Si −0.03 μB. The magnetic atoms are taken to be those of Ti and Co.", "The spins lie in the plane at right angles to c. Along c they cost 0.0377 meV per magnetic atom more, so K = −0.185 MJ/m³, to within about 0.029 from the k-points and how they are summed.", "In meV per magnetic atom, the energy along a less that along c is made of −0.0296 from spin–orbit coupling in second variation with smearing, −0.0071 from removing the smearing and −0.0011 from the dipolar fields between the atoms (without a sample's shape). Half the change in each element's spin–orbit energy is Ti −0.0205, Co −0.0088, Al −0.0001, Si +0.0000. That splits what two elements cause together equally between them, and would add up to the first part if second order were exact.", "Orbital moments are means over a site's atoms, projected on orthogonalised (Löwdin) atomic orbitals, in second variation, and positive where parallel to the atom's spin.", "As a magnet it has no easy axis, and so no magnetic hardness.", "The dipolar part is summed over the spin density of the run without spin–orbit coupling. It leaves out each atom's field on itself, taking an atom to be all the points that lie nearest to it.", "In its projected form, r²SCAN sees the spin density only along the direction that is being tested, so a tilt of the spins away from that direction has no exchange field. Symmetry lets the spins cant when they lie along some of these directions. The projected form leaves out the energy of that canting, which can exceed the whole anisotropy, and reverse its sign.", "The finest k-mesh has 2,880 points. The directions' energies are summed on it by tetrahedra, which have no smearing but converge more slowly with the k-mesh. The density, the spin and orbital moments and the elements' shares have a Gaussian smearing of 0.1 eV. The PAW data and the cutoff, of 561 eV, are the defaults of the DFT code."]}, "run_times": {"this_property": ["r²SCAN single point (9 atoms, 360 k-points, spin-polarised): 24 s on 4 vCPUs (Intel Xeon).", "NumPy and SciPy, dipolar sum over the spin density: 5 s on 4 vCPUs (Intel Xeon).", "r²SCAN single point with force-theorem magnetic anisotropy, continued from the converged state (9 atoms, 360 k-points, 2,880-point k-mesh for the non-self-consistent bands, spin-polarised): 2.9 min on 4 vCPUs (Intel Xeon).", "Together these used 14 vCPU-minutes."]}}